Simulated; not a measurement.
{"formula": "MgFeO3", "space_group": "R-3", "property": "band gap and magnetic moments under pressure", "method": {"name": "r²SCAN+U (U = 2.5 eV on Fe), from cells of slightly less and more volume with the shape and atoms relaxed, at 0 K", "program": "dft", "known_error": "In our tests of r²SCAN on nine mostly stiff crystals without moments, the gap's dE/d ln V was on average 1.0 eV from the measured one and its dE/dP 7 meV per GPa, though a soft crystal's error per GPa can be many times that, and those tests say nothing of a magnet's slopes."}, "notes": ["The remaining notes are on the crystal's structure and ground state.", "In our tests on oxides, the gap in r²SCAN with a U missed measured ones by 0.5 eV on average, and was about as often too wide as too narrow.", "r²SCAN+U can choose the wrong magnetic order, or give one to a crystal that really has none."], "caution": "The crystal's structure or ground state is in some doubt; see the notes after the results.", "structure": {"cell": {"a": 5.021, "c": 13.714}, "sites": [["Mg", "6c", 0, 0, 0.142], ["Fe", "6c", 0, 0, 0.3482], ["O", "18f", 0.0202, 0.3753, 0.921]], "relaxed_in": "r²SCAN+U (U = 2.5 eV on Fe)", "starting_structure": "a calculated one from the Open Quantum Materials Database"}, "values": {"gap_slope_with_pressure_meV_per_GPa": 11.4, "gap_slope_with_log_volume_eV": -1.87, "least_direct_gap_slope_with_log_volume_eV": -1.94, "log_moment_slope_with_log_volume": 0.26, "hydrostatic_bulk_modulus_GPa": 164}, "ground_state": {"method": "r²SCAN+U", "program": "dft", "energy_above_hull_meV_per_atom": 105, "band_gap_eV": 0.66, "magnetic_order": "antiferromagnetic"}, "notes_on_the_results": {"notes": ["With 2% less and more volume (steps of 0.02 in ln V), and the shape and atoms relaxed, in the same magnetic order, the pressure changes by +3.43 and −3.14 GPa, which is a bulk modulus of 164 GPa. Each 1% of volume changes a by 0.28% and c by 0.43%.", "The r²SCAN+U gap changes by +37 meV when squeezed and by −38 meV when stretched, so dE/d ln V is −1.87 eV and dE/dP is 11.4 meV per GPa.", "The least direct gap changes by +39 meV when squeezed and by −39 meV when stretched, so its dE/d ln V is −1.94 eV and its dE/dP is 11.8 meV per GPa.", "The integral of the spin density's size, which is 0.85 μB per atom, changes by −0.51% when squeezed and by +0.54% when stretched, so d ln m/d ln V is 0.26.", "The remaining notes are on the crystal's structure and ground state.", "Another structure of this formula, one from the Materials Project in space group P-1, lies 10 meV per atom below the crystal.", "In its magnetic order, a distortion shifts atoms by up to 0.07 Å, which is averaged out in the structure that is given."]}, "run_times": {"this_property": ["r²SCAN+U relaxation in a fixed cell, 5 runs (40 atoms, 121 k-points, spin-polarised): from 25 s (1 step) to 77 s (7 steps) on 16 vCPUs (AMD EPYC), summing to 4.2 min.", "r²SCAN+U single point with band energies, 3 runs (40 atoms, 121 k-points, bands at 23 k-points, spin-polarised): 18 to 43 s each on 16 vCPUs (AMD EPYC), summing to 86 s.", "Together these used 91 vCPU-minutes."]}}